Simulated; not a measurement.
{"formula": "Y3MnAl3Si2", "space_group": "P-62m", "property": "relaxed structure and formation energy", "method": {"name": "r²SCAN", "program": "dft", "known_error": "On magnetic metals in our tests, it missed measured formation enthalpies by 0.08 eV per atom and volumes by 2% on average. Its competing phases and elements may have used any of our builds. Put on one zero, their energies agreed within 0.13 meV per atom in nine of ten, but about one magnetic run in fifty ended in another state."}, "notes": ["A learned potential took the relaxation's first steps, and DFT finished it. No distortion of lower symmetry was looked for, except any that an order of spins or orbitals brings, so the crystal may be unstable against one.", "The hull is built from a list of measured and predicted phases of these elements, in the same method. Most of those were relaxed by a learned potential and then loosely by DFT, which in a few left the potential's cell as it was.", "In our tests the cohesive energies of 22 transition metals missed by 0.4 eV per atom on average, and a compound carries its elements' errors in proportion.", "The states at the Fermi level are averaged over about 0.1 eV.", "The formation energy is relative to hcp Y (ferromagnetic in r²SCAN, unlike the real metal; the moments lower that metal by about 40 meV per Y atom), antiferromagnetic δ-Mn (lower in r²SCAN than its usual form), fcc Al and diamond Si.", "Our list of phases has no other structure of this formula, so none was compared.", "r²SCAN can give a metal moments that are too large, or that the real one lacks, and can choose the wrong order."], "structure": {"cell": {"a": 6.916, "c": 4.225}, "sites": [["Y", "3f", 0.4157, 0, 0], ["Mn", "1a", 0, 0, 0], ["Al", "3g", 0.7624, 0, 0.5], ["Si", "2d", "1/3", "2/3", 0.5]], "relaxed_in": "r²SCAN", "before_relaxation": {"source": "a calculated one from the Alexandria database", "space_group": "P-62m", "cell": {"a": 6.902, "c": 4.215}, "sites": [["Y", "3f", 0.4148, 0, 0], ["Mn", "1a", 0, 0, 0], ["Al", "3g", 0.7654, 0, 0.5], ["Si", "2d", "1/3", "2/3", 0.5]]}}, "values": {"formation_energy_eV_per_atom": -0.673, "energy_above_hull_meV_per_atom": 0, "cohesive_energy_eV_per_atom": 4.64, "band_gap_eV": 0.0, "states_at_fermi_level_per_eV_per_atom": 0.39, "unenhanced_sommerfeld_coefficient_mJ_per_K2_per_mol_of_atoms": 0.92, "density_g_per_cm3": 4.35, "volume_Å3_per_atom": 19.45, "magnetic_order": "antiferromagnetic", "kind_of_order_is_decided_in_this_method": true, "net_moment_μB_per_formula_unit": 0.0, "dimensions_of_bonding": 3, "is_polar": false, "nearest_neighbours_Å": {"Mn–Al": 2.68, "Al–Si": 2.7, "Y–Mn": 2.87}, "neighbours": {"Y": "1 Mn at 2.87 Å, 4 Si at 2.96 Å, 6 Al (2 at 3.20 and 4 at 3.27 Å) and 4 Y at 3.60 Å", "Mn": "6 Al at 2.68 Å and 3 Y at 2.87 Å", "Al": "2 Mn at 2.68 Å, 2 Si at 2.70 Å, 2 Al at 2.85 Å and 6 Y (2 at 3.20 and 4 at 3.27 Å)", "Si": "3 Al at 2.70 Å and 6 Y at 2.96 Å"}, "shortest_distances_of_other_pairs_Å": {"Si–Si": 3.99}, "lowest_mixture_of_other_formulas": [{"formula": "YSi", "space_group": "Cmcm", "share_of_atoms": 0.444, "formation_energy_eV_per_atom": -0.9, "structure_is_from": "the Materials Project"}, {"formula": "YAl2", "space_group": "Fd-3m", "share_of_atoms": 0.333, "formation_energy_eV_per_atom": -0.581, "structure_is_from": "the Materials Project"}, {"formula": "MnAl", "space_group": "P4/mmm", "share_of_atoms": 0.222, "formation_energy_eV_per_atom": -0.324, "structure_is_from": "the Materials Project"}], "energy_above_that_mixture_meV_per_atom": -7}, "run_times": {"relaxation_and_ground_state": ["The learned potential PET-OMat, first guess at the structure, which DFT may not use (9 atoms): 13 s on 4 vCPUs (AMD EPYC).", "r²SCAN single point, 4 runs (9 atoms, spin-polarised): from 15 s (96 k-points) to 33 s (588 k-points) on 4 vCPUs (AMD EPYC), summing to 84 s.", "r²SCAN single point, 4 runs (18 atoms, spin-polarised): from 9 s (180 k-points, light settings) to 19 s (162 k-points, light settings) on 16 vCPUs, summing to 61 s.", "r²SCAN relaxation, 2 runs (spin-polarised): 13 s (9 atoms, 324 k-points, 5 steps) and 18 s (18 atoms, 180 k-points, 4 steps) on 16 vCPUs (AMD EPYC).", "r²SCAN single point with band energies (18 atoms, 294 k-points, bands at 78 k-points, spin-polarised): 39 s on 16 vCPUs (AMD EPYC).", "Together these used 41 vCPU-minutes."]}}